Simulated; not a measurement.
{"formula": "MgCoP2O7", "space_group": "P-1", "property": "band gap", "method": {"name": "HSE06, without phonons or spin–orbit coupling", "program": "dft", "known_error": "In our tests on 44 magnetic insulators of 3d metals, HSE06 missed the measured gap, mostly an edge of absorption, by 0.7 eV on average, and was usually too wide."}, "notes": ["Whether the gap is direct is judged in the zone of the magnetic cell, which is twice as large as the crystal's primitive cell and folds its bands.", "Excitations within a partly filled d shell can absorb light far below this gap.", "The remaining notes are on the crystal's structure and ground state.", "r²SCAN+U can choose the wrong magnetic order, or give one to a crystal that really has none."], "structure": {"cell": {"a": 6.18, "b": 6.538, "c": 6.917, "alpha": 79.02, "beta": 64.9, "gamma": 80.34}, "sites": [["Mg", "2i", 0.2006, 0.1565, 0.3742], ["Co", "2i", 0.4094, 0.3156, 0.6962], ["P", "2i", 0.1409, 0.6322, 0.1973], ["P", "2i", 0.2644, 0.8269, 0.7463], ["O", "2i", 0.0961, 0.9258, 0.6392], ["O", "2i", 0.0958, 0.7606, 0.9896], ["O", "2i", 0.1144, 0.3386, 0.6258], ["O", "2i", 0.222, 0.4084, 0.1547], ["O", "2i", 0.3129, 0.7479, 0.2274], ["O", "2i", 0.4119, 0.6328, 0.6476], ["O", "2i", 0.4392, 0.976, 0.7311]], "relaxed_in": "r²SCAN+U (U = 2.3 eV on Co)", "starting_structure": "a calculated one from the Materials Project"}, "values": {"band_gap_eV": 4.86, "gap_type": "indirect, but nearly direct", "least_direct_gap_eV": 4.87, "sizes_of_the_largest_moments_within_atomic_spheres_μB": {"Co": 2.58}}, "ground_state": {"method": "r²SCAN+U", "program": "dft", "energy_above_hull_meV_per_atom": 34, "band_gap_eV": 3.66, "magnetic_order": "antiferromagnetic"}, "notes_on_the_results": {"notes": ["The remaining notes are on the crystal's structure and ground state.", "Another structure of this formula, one from the Materials Project in space group P-1 too but with its atoms arranged differently, lies 34 meV per atom below the crystal."]}, "run_times": {"this_property": ["HSE06 single point with band energies (44 atoms, 12 k-points, bands at 7 k-points, spin-polarised): 72 s on 16 vCPUs (AMD EPYC)."]}}